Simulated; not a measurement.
{"formula": "Er2MnC4", "space_group": "P-1", "property": "magnetic moments under pressure", "method": {"name": "r²SCAN, from cells of slightly less and more volume with the shape and atoms relaxed, at 0 K", "program": "our DFT code", "known_error": "In our tests of r²SCAN on three strongly magnetic metals, the net moment's fall with pressure was within 12% of the measured one in two of them, but three times too small in YFe₂, and in 29 crystals whose d ln m/d ln V was 1 or more, another meta-GGA found no magnetic order in half, and typically differed by a factor of two in the rest; none of those tests used our PAW files with 4f in the core."}, "notes": ["The remaining notes are on the crystal's structure and ground state.", "Er is calculated as trivalent, with its 4f electrons held in the core, so their moment and levels are left out. Its PAW file is pslibrary's, regenerated with an added f projector that was set by agreement with VASP.", "r²SCAN can give a metal moments that are too large, or that the real one lacks, and can choose the wrong order."], "caution": "The crystal's structure or ground state is in some doubt; see the notes after the results.", "structure": {"cell": {"a": 5.041, "b": 6.511, "c": 6.533, "alpha": 71.17, "beta": 67.42, "gamma": 67.79}, "sites": [["Er", "2i", 0.1463, 0.2017, 0.0091], ["Er", "2i", 0.3512, 0.4898, 0.2997], ["Mn", "2i", 0.2481, 0.004, 0.5009], ["C", "2i", 0.0559, 0.7416, 0.5957], ["C", "2i", 0.1319, 0.5257, 0.7157], ["C", "2i", 0.3708, 0.7795, 0.9762], ["C", "2i", 0.4125, 0.906, 0.7616]], "relaxed_in": "r²SCAN", "starting_structure": "a calculated one from the Materials Project"}, "values": {"log_moment_slope_with_log_volume": 2.01, "hydrostatic_bulk_modulus_GPa": 134}, "ground_state": {"method": "r²SCAN", "program": "our DFT code", "energy_above_hull_meV_per_atom": 20, "magnetic_order_without_4f_moments": "antiferromagnetic"}, "notes_on_the_results": {"notes": ["With 2% less and more volume (steps of 0.02 in ln V), and the shape and atoms relaxed, in the same magnetic order, the pressure changes by +2.80 and −2.56 GPa, which is a bulk modulus of 134 GPa. Each 1% of volume changes a by 0.38%, b by 0.35% and c by 0.31%, and the angles too.", "The integral of the spin density's size, which is 0.43 μB per atom, changes by −4.05% when squeezed and by +4.00% when stretched, so d ln m/d ln V is 2.01.", "The remaining notes are on the crystal's structure and ground state.", "The crystal's relaxation began in space group Ibam with 14 atoms in the primitive cell, and didn't keep that symmetry.", "Against the structure on which the magnetic orders were first compared, the lowest one's relaxation strains the crystal by up to 1.5% and shifts atoms by up to 0.13 Å."]}, "run_times": {"this_property": ["Our DFT code, r²SCAN relaxation in a fixed cell, 9 runs (28 atoms, 280 k-points, spin-polarised): from 1.9 min (2 steps) to 7.3 min (7 steps) on 16 vCPUs (AMD EPYC), summing to 48 min."]}}